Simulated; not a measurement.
{"formula": "AgCuSe", "space_group": "Cmcm", "property": "electric field gradients and quadrupole couplings", "method": {"name": "r²SCAN", "program": "dft", "known_error": "In our tests on 74 crystals, 83 quadrupole couplings of various elements lay typically 10% from the measured ones, and within 25% four times in five, though small ones can be far off."}, "notes": ["The gradients are for atoms at rest. Vzz is the tensor's principal value of largest size. A coupling is the size of eQVzz/h, for the isotope's tabulated quadrupole moment Q (Stone, IAEA, INDC(NDS)-0833, 2021).", "The remaining notes are on the crystal's structure and ground state.", "r²SCAN puts Cu's and Ag's filled d levels too high, so such a compound's gap is typically 0.6 to 1.1 eV too narrow, and can close."], "values": {"sites": {"Ag": {"Vzz_1e21_V_per_m2": -13.7, "asymmetry": 0.16}, "Cu": {"Vzz_1e21_V_per_m2": 8.97, "asymmetry": 0.26, "Vzz_axis": "along c", "isotope": "63Cu", "quadrupole_coupling_size_MHz": 47.7, "highest_NQR_line_MHz": 24.1}, "Se": {"Vzz_1e21_V_per_m2": -9.78, "asymmetry": 0.15}}}, "structure": {"cell": {"a": 4.073, "b": 7.248, "c": 8.142}, "sites": [["Ag", "4a", 0, 0, 0], ["Cu", "4c", 0, 0.455, 0.25], ["Se", "4c", 0, 0.7855, 0.25]], "relaxed_in": "r²SCAN", "starting_structure": "a calculated one from the Open Quantum Materials Database"}, "ground_state": {"method": "r²SCAN", "program": "dft", "energy_above_hull_meV_per_atom": 42, "magnetic_order": "none"}, "notes_on_the_results": {"notes": ["By Löwdin's projections, Cu's d orbitals hold 9.83 electrons, and dxy + dx²−y² − (dxz + dyz)/2 − dz² is 0.00, with z along the axis of Vzz. These counts move charge from anions to cations, so they compare only between sites with like neighbours, and to about 0.03 electron. A positive imbalance makes Vzz more positive, but uneven p orbitals, which aren't counted, often outweigh it.", "The remaining notes are on the crystal's structure and ground state.", "Another structure of this formula, one from Alexandria in space group C2/m, lies 34 meV per atom below the crystal."]}, "run_times": {"this_property": ["r²SCAN single point with electric field gradients (6 atoms, 405 k-points): 16 s on 4 vCPUs (AMD EPYC).", "r²SCAN single point (6 atoms, 405 k-points): 15 s on 4 vCPUs (AMD EPYC).", "Together these used 2.1 vCPU-minutes."]}}